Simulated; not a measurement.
{"formula": "CaCe2S2F4", "space_group": "I4/mmm", "property": "orbital make-up of the electronic states", "method": {"name": "r²SCAN, with Löwdin's projections of the states", "program": "our DFT code", "known_error": "In our tests on 61 crystals, our DFT code and VASP agreed within 0.05 eV on a centre and 1 point on a share nine times in ten, but another choice of orbitals often changes a share by 10 to 60% of itself, and typically moves a centre by 0.1 eV, or by 0.3 for an early metal's d and 0.7 for a metal's p."}, "notes": ["Our DFT code projects the states on free atoms' orbitals, made orthogonal by Löwdin's method, and our own script averages over energy, so counts and shares are approximate.", "A shell's centre is the mean energy of the middle 80% of its filled states, over all its element's atoms, and its marks are the means around their 10% and 90% points. Its count includes its share of the bonds, so a formally empty shell has one too.", "What a shell has below the lowest energy that is counted, as in the 2s bands of N, O and F, is left out, so its count can be short.", "Energies are from the valence-band top, and states are counted down to −12 eV. A shell may have gaps between its marks, so its centre is a mean and needn't be a level. Weight in a distant band can pull a mark far out, and the centre too.", "The shares of the highest filled and the lowest empty state are means over any states that are degenerate with them. Those within 0.3 eV can differ, since a flatter band nearby can outweigh that state.", "The rest of the states lies in shells that aren't named, such as most elements' outer s, or in no orbital, as between the atoms. Most metals' empty p shells aren't projected on, so their neighbours' counts and shares take in part of that weight.", "The empty d shell of Ca is projected on for the shares, and not for the counts.", "The d shells of Ca and Ce are wide enough to take in part of the neighbours' states, so their weight in the filled states can be too high.", "These states are calculated without spin–orbit coupling, which would split Ce 4f.", "The remaining notes are on the crystal's structure and ground state.", "r²SCAN leaves the 4f electron of trivalent Ce at the Fermi level, which can make an insulator a metal. A partly filled 4f shell has several states in r²SCAN, and a calculation can end in one that is up to 0.1 eV per atom above the lowest.", "Beside the open 4f shell of trivalent Ce, Eu or Yb, the gap in r²SCAN usually opens at the 4f levels, and was 4 to 8 times too narrow in our tests on five oxides.", "r²SCAN can choose the wrong magnetic order, or give one to a crystal that really has none."], "caution": "The crystal's structure or ground state is in some doubt; see the notes after the results.", "structure": {"cell": {"a": 3.951, "c": 19.407}, "sites": [["Ca", "2a", 0, 0, 0], ["Ce", "4e", 0, 0, 0.3478], ["S", "4e", 0, 0, 0.1961], ["F", "8g", 0, 0.5, 0.0681]], "relaxed_in": "r²SCAN", "starting_structure": "a calculated one, made by putting other elements into a structure from the Materials Project or the Crystallography Open Database and relaxing it with the learned potential PET-OMat"}, "values": {"filled_shells": {"Ce 5d": {"electrons_per_atom": 1.2, "centre_eV": -4.35, "lower_mark_eV": -7.3, "upper_mark_eV": -2.4}, "Ce 4f": {"electrons_per_atom": 1.2, "centre_eV": -0.44, "lower_mark_eV": -3.2, "upper_mark_eV": -0.1}, "S 3p": {"electrons_per_atom": 4.6, "centre_eV": -3.06, "lower_mark_eV": -4.2, "upper_mark_eV": -2.1}, "F 2p": {"electrons_per_atom": 5.6, "centre_eV": -6.64, "lower_mark_eV": -7.4, "upper_mark_eV": -5.9}}, "shares_within_0.3_eV_of_the_valence_band_top_percent": {"Ce 4f": 98, "Ce 5d": 1, "S 3p": 1}, "shares_within_0.3_eV_of_the_conduction_band_bottom_percent": {"Ce 5d": 49, "Ce 4f": 42, "F 2p": 2, "S 3p": 1, "the rest": 5}, "shares_of_the_highest_filled_state_percent": {"Ce 4f": 96, "S 3p": 3, "F 2p": 1}, "shares_of_the_lowest_empty_state_percent": {"Ce 5d": 68, "Ce 4f": 22, "F 2p": 2, "Ca 3d": 1, "the rest": 7}, "other_spins_edge_below_the_valence_band_top_eV": 1.7, "other_spins_edge_above_the_conduction_band_bottom_eV": 0.2, "top_and_bottom_have_opposite_spins": false}, "ground_state": {"method": "r²SCAN", "program": "our DFT code", "energy_above_hull_meV_per_atom": 0, "magnetic_order": "ferromagnetic", "kind_of_order_is_decided_in_this_method": false}, "notes_on_the_results": {"notes": ["The remaining notes are on the crystal's structure and ground state.", "The magnetic order is undecided, since the lowest states are too close to rank with confidence.", "The gap depends on the order: in r²SCAN and on the same k-points, another state, with opposed spins and no net moment, has a gap that is 0.12 eV wider.", "A distortion to a lower symmetry strains the crystal by up to 0.2%, which is averaged out in the structure that is given."]}, "run_times": {"this_property": ["Our DFT code, r²SCAN single point with density of states, 2 runs (9 atoms, 8×8×8 k-mesh, 14×14×14 k-mesh for the density of states, spin-polarised): 72 to 81 s each on 16 vCPUs (Intel Xeon).", "Of these, the runs added for the analysis of the shells (methods run: r²SCAN) used 19 vCPU-minutes.", "Of these, the runs added for the analysis of the band edges (methods run: r²SCAN) used 22 vCPU-minutes.", "A calculation may also rest on runs that weren't added for it."]}}